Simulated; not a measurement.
{"formula": "Ti6IrSn", "space_group": "Pm-3", "property": "magnetic ordering temperature, exchange couplings and magnons", "method": {"name": "r²SCAN linear response, with a classical Monte Carlo", "program": "The DFT code and UppASD 6.0.2"}, "notes": ["The spins are turned slightly, with all the electrons free to relax, and the energy is mapped on E = −Σ J e·e over pairs of unit vectors, so a positive J favours parallel spins.", "The model leaves out anisotropy, which can hold a collinear order against a small gain.", "The Curie–Weiss temperature is much rougher than an ordering temperature, and can have the wrong sign where couplings compete.", "A coupling's neighbours are the number of such pairs that an atom of its first site has, on average.", "The values leave out spin–orbit coupling."], "caution": "Some of these results are doubtful; see the notes after them.", "values": {"neel_temperature_K": null, "mean_field_temperature_K": null, "curie_weiss_temperature_K": 28, "model_keeps_the_order": false, "magnon_bandwidth_meV": null, "mean_spins_with_what_they_induce_μB": {"Ti": 0.29}, "chief_couplings": [{"pair": "Ti–Ti", "distance_Å": 2.42, "neighbours": 1, "spins": "parallel", "J_meV": 4.08}, {"pair": "Ti–Ti", "distance_Å": 2.69, "neighbours": 1, "spins": "opposed", "J_meV": -2.06}, {"pair": "Ti–Ti", "distance_Å": 3.13, "neighbours": 8, "spins": "half opposed", "J_meV": {"from": -0.28, "to": -0.19}}, {"pair": "Ti–Ti", "distance_Å": 4.7, "neighbours": 8, "spins": "half opposed", "J_meV": 0.64}, {"pair": "Ti–Ti", "distance_Å": 5.11, "neighbours": 2, "spins": "opposed", "J_meV": -2.45}, {"pair": "Ti–Ti", "distance_Å": 5.11, "neighbours": 2, "spins": "opposed", "J_meV": 0.42}, {"pair": "Ti–Ti", "distance_Å": 5.11, "neighbours": 2, "spins": "opposed", "J_meV": -0.24}, {"pair": "Ti–Ti", "distance_Å": 5.65, "neighbours": 2, "spins": "opposed", "J_meV": 0.68}, {"pair": "Ti–Ti", "distance_Å": 5.65, "neighbours": 2, "spins": "opposed", "J_meV": 0.24}, {"pair": "Ti–Ti", "distance_Å": 7.78, "neighbours": 1, "spins": "parallel", "J_meV": 0.89}, {"pair": "Ti–Ti", "distance_Å": 7.78, "neighbours": 8, "spins": "half opposed", "J_meV": 0.05}]}, "structure": {"cell": {"a": 5.106}, "sites": [["Ti", "6f", 0.2367, 0, 0.5], ["Ir", "1a", 0, 0, 0], ["Sn", "1b", 0.5, 0.5, 0.5]], "relaxed_in": "r²SCAN", "starting_structure": "a calculated one from the Open Quantum Materials Database"}, "ground_state": {"method": "r²SCAN", "program": "dft", "energy_above_hull_meV_per_atom": 36, "magnetic_order": "antiferromagnetic", "kind_of_order_is_decided_in_this_method": false}, "notes_on_the_results": {"notes": ["No d or f shell in it has a moment of over 0.25 μB, so the model takes the atoms with the largest moments for its spins. Such moments needn't act as rigid spins, so its temperatures may be far off.", "In this calculation it is a metal.", "All of one atom's couplings add up to: Ti +11.3 meV. In such a sum each counts as positive where it favours this order. The model fades them out between 12 and 24 Å, and each sum is of the faded ones, though the chief couplings are given whole. In the model, parallel spins lie 2.0 meV per spin above this order, with the structure held.", "Cooled in UppASD, the model ends in a spiral or canted state, 1.6 meV per spin below this order. That gain is 22.6% of the cooled state's energy. In that state the Ti–Ti pairs at 5.11 Å that are opposed in this order have a mean cosine of +0.33, and the Ti–Ti pairs at 5.65 Å that are opposed in this order have a mean cosine of +0.99.", "In a classical Monte Carlo (UppASD) the cooled state orders at 32 K, against 55 K in mean field. Since that state isn't the collinear order that was calculated, neither of its temperatures is given as a value. Couplings from small turns may not hold so far from the calculated order, so they suggest only that turning some spins would lower it. Moments this small change their size as they turn, which the model leaves out, so the temperatures may be wrong by a factor of two or more.", "The response is on a k-mesh of 343 points, with a smearing of 0.1 eV.", "A metal's distant couplings converge slowly. In our test on 142 metals of up to 16 atoms, by the force theorem, a k-mesh 1.5 times as fine, with the couplings faded out by 36 Å, changed the mean-field temperature by a median 1%. It changed those stiffnesses and magnon speeds that we would give as values by a median 3%, and one in ten by over 14%, and it reversed the order's stability against small turns in 9 of the metals.", "The remaining notes are on the crystal's structure and ground state.", "The magnetic order is undecided, since the lowest states are too close to rank with confidence. DFT often gives a metal weak moments that the real one lacks, so this one's may not be real."]}, "run_times": {"this_property": ["r²SCAN single point (16 atoms, 4×4×4 k-mesh, spin-polarised, light settings): 27 s on 4 vCPUs (AMD EPYC).", "r²SCAN single point with exchange couplings (16 atoms, 7×7×7 k-mesh, spin-polarised): 98 min on 16 vCPUs (Intel Xeon).", "UppASD, classical Heisenberg Monte Carlo temperature scan with the model's ground state (12 spins and 15,948 couplings per cell, supercells of some thousands of spins): 7.1 min on 4 vCPUs (Intel Xeon).", "Together these used 27 vCPU-hours."]}}